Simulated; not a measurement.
{"formula": "Ba3(VO)2(PO4)4", "space_group": "P-1", "property": "point defect", "of": {"defect": "O vacancy", "site": ["O", "2i", 0.4717, 0.0162, 0.1895]}, "method": {"name": "DD-RSH-CAM supercell at one k-point, with the atoms held where r²SCAN left them after a search in PBEsol, and corrected for its size", "program": "VASP 6.6.1, with our DFT code for the band gap and the permittivities, and pydefect 0.10.1 for the correction", "known_error": "Seven anion vacancies' levels were 0.2 eV from measured ones on average."}, "notes": ["VASP then ran DD-RSH-CAM on four of the defect's structures and on the perfect cell, with the atoms held. Those are the states that were stable in r²SCAN or might become so, and the hybrid hasn't tested any other charge. The valence-band top is the perfect cell's highest level, moved by r²SCAN's step from its k-point to the true top, and the gap of 5.3 eV is DD-RSH-CAM's by our DFT code. DD-RSH-CAM's share of exact exchange falls from 100% at short range to 29% at long range, which is the inverse of the crystal's electronic permittivity, and is half way between at 0.4 Å. Where a band edge is made of d levels whose shell isn't full, DD-RSH-CAM's gap can be far too wide: by 1 to 3 eV in the monoxides from MnO to NiO (Liu et al., 2020, J. Phys.: Condens. Matter 32, 015502). In our tests it is 0.7 eV too wide in TiO₂, whose shell is empty, and in LiCoO₂, whose cobalt has no moment, it is 6.5 eV where HSE06 gives 4.2.", "The remaining notes are on the crystal's structure and ground state.", "The gap in r²SCAN is typically 20 to 30% too narrow, by our tests."], "caution": "Some of these results are doubtful; see the notes after them.", "structure": {"cell": {"a": 4.747, "b": 8.826, "c": 9.494, "alpha": 89.07, "beta": 77.82, "gamma": 79.05}, "sites": [["Ba", "1a", 0, 0, 0], ["Ba", "2i", 0.421, 0.7863, 0.412], ["V", "2i", 0.2522, 0.5998, 0.7682], ["P", "2i", 0.1906, 0.6288, 0.1348], ["P", "2i", 0.2879, 0.1492, 0.2873], ["O", "2i", -0.0031, 0.7548, 0.2378], ["O", "2i", 0.0055, 0.2041, 0.2263], ["O", "2i", 0.0543, 0.4826, 0.1317], ["O", "2i", 0.2042, 0.1006, 0.4431], ["O", "2i", 0.2399, 0.5433, 0.6098], ["O", "2i", 0.2689, 0.6865, 0.9831], ["O", "2i", 0.4417, 0.2886, 0.2932], ["O", "2i", 0.4748, 0.575, 0.1959], ["O", "2i", 0.4717, 0.0162, 0.1895]], "relaxed_in": "r²SCAN", "starting_structure": "a guess, made by putting other elements into another crystal's structure, and relaxing or resizing it with learned potentials"}, "values": {"host_band_gap_eV": 5.31, "stable_charges": [2, 1, 0], "further_charges_may_be_stable": true, "transition_levels": [{"charges": "+2/+1", "above_valence_band_eV": 0.94, "below_conduction_band_eV": 4.37}, {"charges": "+1/0", "above_valence_band_eV": null, "below_conduction_band_eV": null}]}, "ground_state": {"method": "r²SCAN", "program": "our DFT code", "energy_above_hull_meV_per_atom": 0, "magnetic_order": "none"}, "notes_on_the_results": {"notes": ["Charges from +2 to 0 were calculated, in a supercell of 81 atoms whose images lie 10.8 Å apart. There, at one mean-value k-point, away from Γ, VASP relaxed eight defect structures with PBEsol, and then, with r²SCAN, the best at each charge that the defect held. A relaxation stops, often at its first step in the second functional, once it is predicted to gain under 4 meV more in the first or 8 meV in the second, and that gain is counted. One that runs out of steps may have up to 50 meV left. The size correction (after Kumagai and Oba) uses a static permittivity of 8.5 to 15.4 by axis. Of three sites it is on the one that is lowest at a charge of +2, by 0.20 and 1.62 eV in PBEsol. Its other charges were started only there, and on another site its levels may differ. Of the nine sites that O has, only three were calculated.", "As the Fermi level rises through the gap, the defect's charge goes from +2 to +1, then 0. (+2/+1) lies 0.94 eV above the valence-band top and 4.37 eV below the conduction-band bottom. (+1/0) isn't settled: at a charge of 0, a further electron may well be held like the one before it, but this method can't show by how much. It isn't known whether the defect can turn negative.", "Counting from the valence-band top, the study from r²SCAN's energies, in HSE06's gap of 3.2 eV, has (+2/+1) at 1.70 eV; (+1/0) not settled. That puts (+2/+1) 1.51 eV below HSE06's conduction-band bottom.", "At a charge of +2, its nearest P (at first 1.52 Å away) moves about 0.85 Å outwards. At a charge of +1, with one unpaired electron and 93% of the atoms' spin on one V, its nearest P (at first 1.52 Å away) moves about 0.9 Å outwards.", "At a charge of 0, DD-RSH-CAM leaves a force of 5.0 eV/Å, net of any in the perfect cell, on an atom of a localised state that misses being stable by 0.23 eV, so that state might gain up to some tenths of an eV by relaxing.", "These further numbers aren't settled. By DD-RSH-CAM's own states, at +2, +1 and 0, (+1/0) lies 0.03 eV inside the conduction band."]}, "run_times": {"this_property": ["Our DFT code, r²SCAN DFPT permittivity and Born charges with their ground state (27 atoms, 48 k-points, further k-points of its own for the field's response): 79 s on 16 vCPUs (Intel Xeon).", "Our DFT code, RPA@r²SCAN dielectric matrix at one q-point with its ground state (27 atoms, 2 k-points, 1,592 empty bands, 150 eV screening cutoff): 96 s on 16 vCPUs (Intel Xeon).", "Our DFT code, DD-RSH-CAM single point (27 atoms, 36 k-points): 3.8 min on 32 vCPUs (Intel Xeon).", "Our DFT code, DD-RSH-CAM's screened stand-in single point with band energies (27 atoms, 36 k-points, bands at 3 k-points): 4.6 min on 32 vCPUs (Intel Xeon).", "Our DFT code, r²SCAN single point (27 atoms, 36 k-points): 8 s on 16 vCPUs (Intel Xeon).", "Our DFT code, HSE06 single point with band energies (27 atoms, 36 k-points, bands at 3 k-points): 7.8 min on 32 vCPUs (Intel Xeon).", "Our DFT code, r²SCAN single point with band energies (27 atoms, 63 k-points, bands at 4 k-points): 11 s on 16 vCPUs (Intel Xeon).", "Our DFT code, r²SCAN DFPT Γ-point phonons, permittivity and Born charges with their ground state (27 atoms, 48 k-points, further k-points of its own for the field's response): 2.3 min on 16 vCPUs (Intel Xeon).", "pydefect, finite-size charge corrections, 10 runs: 2 to 4 s each on 4 vCPUs, summing to 25 s.", "Its runs, timed or not, include those on the perfect crystal, and the semilocal search for the defect's structures."]}}